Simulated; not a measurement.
{"formula": "Ba2Pb", "space_group": "Pnma", "property": "electric field gradients and quadrupole couplings", "method": {"name": "r²SCAN", "program": "dft", "known_error": "In our tests on 74 crystals, 83 quadrupole couplings of various elements lay typically 10% from the measured ones, and within 25% four times in five, though small ones can be far off."}, "notes": ["The gradients are for atoms at rest. Vzz is the tensor's principal value of largest size. A coupling is the size of eQVzz/h, for the isotope's tabulated quadrupole moment Q (Stone, IAEA, INDC(NDS)-0833, 2021). A site's number counts its element's sites in the structure's order.", "Spin–orbit coupling is left out, which can move the gradients at and beside Pb. In our tests it moved some heavy elements' by next to nothing, and Bi's in Bi₂Se₃ by over half.", "We haven't compared a gradient at Pb with measurement, so the known error doesn't cover it.", "The remaining notes are on the crystal's structure and ground state.", "The ground state's two gaps alone don't show whether spin–orbit coupling has inverted the bands.", "Without spin–orbit coupling, the gap in r²SCAN of a compound of Pb, Bi or Po can be far wider than the real one, as it is in PbTe and Bi₂Te₃."], "caution": "Some of these results are doubtful; see the notes after them.", "structure": {"cell": {"a": 8.855, "b": 5.741, "c": 10.702}, "sites": [["Ba", "4c", 0.0184, 0.25, 0.1791], ["Ba", "4c", 0.1547, 0.25, 0.5806], ["Pb", "4c", 0.2491, 0.25, 0.8995]], "relaxed_in": "r²SCAN", "starting_structure": "a calculated one from the Materials Project"}, "values": {"sites": {"Ba1": {"Vzz_1e21_V_per_m2": 4.28, "asymmetry": 0.23, "Vzz_axis": "at 15° to its shortest bond (to Pb)", "isotope": "137Ba", "quadrupole_coupling_size_MHz": 24.4, "highest_NQR_line_MHz": 12.3}, "Ba2": {"Vzz_1e21_V_per_m2": 4.49, "asymmetry": 0.56, "Vzz_axis": "along a (towards a neighbouring Pb)", "isotope": "137Ba", "quadrupole_coupling_size_MHz": 25.6, "highest_NQR_line_MHz": 13.5}, "Pb": {"Vzz_1e21_V_per_m2": 3.07, "asymmetry": 0.86}}}, "ground_state": {"method": "r²SCAN", "program": "dft", "energy_above_hull_meV_per_atom": 0, "magnetic_order": "none"}, "notes_on_the_results": {"notes": ["Where the asymmetry is near 1, Vzz's sign and axis say little."]}, "run_times": {"this_property": ["r²SCAN single point with electric field gradients (12 atoms, 90 k-points): 29 s on 4 vCPUs (AMD EPYC)."]}}